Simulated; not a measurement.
{"formula": "BaMg2CrN4", "space_group": "Pmn2_1", "property": "electric field gradients and quadrupole couplings", "method": {"name": "r²SCAN", "program": "dft", "known_error": "In our tests on 74 crystals, 83 quadrupole couplings of various elements lay typically 10% from the measured ones, and within 25% four times in five, though small ones can be far off."}, "notes": ["The gradients are for atoms at rest. Vzz is the tensor's principal value of largest size. A coupling is the size of eQVzz/h, for the isotope's tabulated quadrupole moment Q (Stone, IAEA, INDC(NDS)-0833, 2021). A site's number counts its element's sites in the structure's order.", "The remaining notes are on the crystal's structure and ground state.", "The gap in r²SCAN is typically 20 to 30% too narrow, by our tests."], "caution": "Some of these results are doubtful; see the notes after them.", "values": {"sites": {"Ba": {"Vzz_1e21_V_per_m2": -9.57, "asymmetry": 0.99, "isotope": "137Ba", "quadrupole_coupling_size_MHz": 54.6, "highest_NQR_line_MHz": 31.5}, "Mg": {"Vzz_1e21_V_per_m2": 1.52, "asymmetry": 0.71, "isotope": "25Mg", "quadrupole_coupling_size_MHz": 7.32, "highest_NQR_line_MHz": 2.03}, "Cr": {"Vzz_1e21_V_per_m2": -4.28, "asymmetry": 0.31, "isotope": "53Cr", "quadrupole_coupling_size_MHz": 15.5, "highest_NQR_line_MHz": 7.89}, "N1": {"Vzz_1e21_V_per_m2": -1.51, "asymmetry": 0.23, "Vzz_axis": "at 80° to its shortest bond (to Cr)", "isotope": "14N", "quadrupole_coupling_size_MHz": 0.745, "highest_NQR_line_MHz": 0.6}, "N2": {"Vzz_1e21_V_per_m2": -0.61, "asymmetry": 0.23, "Vzz_axis": "at 59° to its shortest bond (to Cr)", "isotope": "14N", "quadrupole_coupling_size_MHz": 0.302, "highest_NQR_line_MHz": 0.244}, "N3": {"Vzz_1e21_V_per_m2": -0.96, "asymmetry": 0.36, "Vzz_axis": "at 72° to its shortest bond (to Cr)", "isotope": "14N", "quadrupole_coupling_size_MHz": 0.473, "highest_NQR_line_MHz": 0.397}}}, "structure": {"cell": {"a": 7.385, "b": 5.556, "c": 5.558}, "sites": [["Ba", "2a", 0, 0.1604, 0], ["Mg", "4b", 0.241, 0.3357, 0.4945], ["Cr", "2a", 0, 0.7916, 0.4911], ["N", "2a", 0, 0.1101, 0.5072], ["N", "2a", 0, 0.7151, 0.1853], ["N", "4b", 0.1855, 0.6714, 0.6355]], "relaxed_in": "r²SCAN", "starting_structure": "a calculated one from the Alexandria database"}, "ground_state": {"method": "r²SCAN", "program": "dft", "energy_above_hull_meV_per_atom": 74, "magnetic_order": "none"}, "notes_on_the_results": {"notes": ["By Löwdin's projections, N1's p orbital along the axis of Vzz holds 1.46 electrons, and the two across it 1.45 each on average; N2's p orbital along the axis of Vzz holds 1.43 electrons, and the two across it 1.44 each on average; N3's p orbital along the axis of Vzz holds 1.46 electrons, and the two across it 1.46 each on average. These counts move charge from anions to cations, so they compare only between sites with like neighbours, and to about 0.03 electron. In our tests an imbalance of under 0.2 electron followed the gradient poorly.", "Where the asymmetry is near 1, Vzz's sign and axis say little."]}, "run_times": {"this_property": ["r²SCAN single point with electric field gradients (16 atoms, 200 k-points): 28 s on 4 vCPUs (AMD EPYC).", "r²SCAN single point (16 atoms, 200 k-points): 44 s on 4 vCPUs (AMD EPYC).", "Together these used 4.8 vCPU-minutes."]}}